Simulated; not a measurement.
{"material": "amorphous SiO₂/largely crystalline HfO₂ with an oxide layer of 75% Gd and 25% Ra", "family": "dipole layers between amorphous silica and largely crystalline hafnia", "design": {"dopant": "Gd", "codopant": "Ra", "share": 25}, "added_cations_1e14_per_cm2": {"Gd": 5.44, "Ra": 1.81}, "method": "Learned potentials made this structure. NEP89 quenched the two films, and PET-MAD relaxed them, and then, with every mass set to 25 u, melted the middle of the stack at 5000 K, held it at 3200 K for 4.5 ps, cooled it to 1400 K in 9 ps and then to 100 K, and relaxed it. r²SCAN in VASP at 420 eV (PAW, Γ point, dipole correction) then relaxed it for up to 12 steps, towards 0.12 eV/Å. Atoms tagged 0 stayed where the potentials put them, and those tagged 2 moved as one body. A threshold shift is the vacuum step of a blank, which is the same stack with a layer of HfO₂, less this stack's. The learned potential is poor for open 4f shells, so it melted Y in place of Gd, and only the DFT relaxation tells the two apart. There Gd is trivalent, with its 4f electrons held in the core, so their levels are left out of the gap. Our DFT code has no PAW file of Eu, Gd or Yb with 4f in the core, so VASP calculated these cells. The undoped ones are our DFT code's.", "check_against_measurements": "This method missed its check: for six elements, differences between mean shifts were 0.32 V off, where 0.25 was allowed and predicting no change gives 0.44. That supports a large change's direction, and not its size. The other quantities are unchecked. Measured with Gd alone, in other stacks: about −0.35 V from a cap of unknown dose, though +0.11 V without the gate's silicon overlayer (Caraveo-Frescas et al., Applied Physics Letters, 2012). No measured shift was compared for Ra.", "limits": "There is no silicon channel, gate metal or fixed charge, and the layer was put at the interface by hand. The potentials have no explicit long-range electrostatics. PET-MAD's energies favour large dipoles more than r²SCAN's do, so it probably exaggerates differences between layers. The slab's free faces can set its gap. The melt's height is fixed by an assumed volume for each oxide, which the added thickness mostly repeats.", "note": "This is one small glass. Its step scatters from glass to glass by 0.6 to 1.2 V, depending on the layer, so only the mean of many is a prediction. A state's shares are of its weight inside VASP's PAW spheres, and another division would give other shares.", "zero_of_the_shifts": "The blank only adds HfO₂ to HfO₂, which should shift nothing, yet its vacuum step lies 0.26 ± 0.05 V from that of the stack with no layer, for an unknown cause. So the zero of these shifts is unsure by about that much, and those from the blank were mostly more negative than the measured ones.", "threshold_shift_of_all_cells_V": {"mean": -0.665, "standard_error": 0.073, "cells": 128, "mean_from_the_stack_with_no_layer": -0.4}, "r2SCAN": {"vacuum_step_hafnia_less_silica_eV": -1.436, "slab_gap_eV": 4.121, "highest_filled_state_shares": {"O": 0.93, "Si": 0.0, "Hf": 0.05, "Gd": 0.01, "Ra": 0.0}, "lowest_empty_state_shares": {"O": 0.13, "Si": 0.0, "Hf": 0.87, "Gd": 0.0, "Ra": 0.0}, "threshold_shift_V": 0.206, "largest_force_left_eV_per_angstrom": 0.243, "dopants": {"Gd": {"effective_coordination_number": 4.49, "oxygen_bond_angstrom": 2.251, "share_of_its_oxygens_on_Si": 0.52, "share_of_its_oxygens_on_Hf": 0.52}, "Ra": {"effective_coordination_number": 5.97, "oxygen_bond_angstrom": 2.842, "share_of_its_oxygens_on_Si": 0.21, "share_of_its_oxygens_on_Hf": 0.86}}, "Si_O_Si_bridges": 41, "oxygens_on_one_Si": 14, "O_O_bonds": 0}, "structure_from_the_learned_potentials": {"cell_angstrom": [10.5, 10.5, 30.0], "elements": "O Si O O Si Si O O O O O Si O Si O Si O O Si O O O O Si Si O Si O Si O Si O O O Si Si O O Si O O O Si O Si O Si Si Si O O O Si Si O O O Si O O O O O O O Si O O O O O O O O O Hf Hf O O O O O O O O Hf O O O O O O O Hf O O O O O O Hf Hf O O O O Hf O Hf Hf O O O Hf Hf O O O O Hf O O O Hf O Hf O O O Hf Hf Hf O Hf O Hf O Hf Hf Hf Hf O O Hf Gd Gd O Gd O O O Gd Ra O Gd Gd O O O O Ra O O", "tags": "1000001100100110001011011011110010101011100100010011000011100010000010102122111222221221122212122111122111111221111212211121222222222211112211111111111111111111111", "positions_angstrom": [[8.439, 9.36, 9.849], [5.124, 1.172, 6.444], [5.323, 3.706, 8.782], [8.865, 1.651, 6.147], [7.66, 2.62, 6.666], [10.136, 1.412, 7.117], [8.267, 1.762, 16.492], [3.686, 0.55, 10.601], [8.237, 4.099, 6.414], [4.528, 6.225, 8.788], [4.189, 2.807, 16.518], [8.641, 9.618, 8.274], [7.549, 8.554, 5.423], [3.536, 1.152, 12.113], [3.131, 2.727, 12.12], [0.167, 6.698, 8.808], [8.772, 8.165, 7.572], [3.753, 8.69, 9.249], [2.819, 9.987, 9.685], [9.89, 0.076, 7.996], [1.242, 2.49, 10.389], [4.991, 1.038, 12.801], [0.75, 8.021, 8.012], [9.619, 7.152, 11.818], [0.377, 0.024, 15.289], [2.434, 0.303, 8.308], [7.278, 8.713, 10.773], [8.087, 7.775, 11.849], [2.26, 3.599, 11.092], [3.745, 7.348, 13.268], [5.025, 7.752, 8.833], [9.002, 6.321, 5.604], [6.195, 1.799, 10.512], [10.246, 2.674, 8.146], [3.73, 7.199, 17.345], [6.013, 2.256, 8.979], [9.464, 1.376, 10.387], [3.163, 4.462, 7.385], [10.163, 2.649, 9.756], [1.327, 4.704, 11.816], [7.554, 1.421, 12.814], [3.552, 1.296, 6.064], [1.809, 5.321, 7.083], [2.383, 0.378, 12.94], [9.44, 5.14, 6.632], [1.423, 5.681, 8.636], [2.34, 0.419, 6.698], [10.237, 4.323, 11.933], [8.935, 7.883, 5.964], [7.305, 10.165, 7.55], [1.616, 9.569, 10.71], [10.111, 2.978, 12.8], [4.047, 4.688, 8.777], [1.264, 8.144, 6.463], [5.156, 1.198, 8.082], [0.493, 4.634, 6.362], [6.229, 7.857, 9.913], [6.366, 0.95, 11.897], [10.444, 8.112, 12.818], [9.471, 5.82, 8.11], [0.996, 1.225, 6.292], [10.416, 8.448, 5.559], [9.485, 5.655, 12.489], [2.024, 6.709, 6.216], [6.22, 2.295, 5.954], [6.49, 9.203, 6.501], [7.465, 2.416, 8.27], [5.609, 8.139, 7.357], [10.251, 7.052, 10.328], [2.268, 9.375, 6.176], [3.238, 4.349, 10.104], [5.518, 10.246, 5.767], [4.439, 5.037, 24.527], [9.677, 0.954, 18.456], [6.924, 10.286, 22.76], [8.398, 3.286, 24.147], [8.038, 10.432, 17.494], [2.976, 8.125, 20.625], [5.783, 8.529, 20.865], [1.674, 3.283, 22.761], [4.441, 8.535, 24.524], [6.921, 3.287, 22.764], [9.646, 3.295, 22.559], [4.442, 1.536, 24.524], [7.502, 4.953, 17.493], [5.809, 5.037, 23.054], [4.399, 10.288, 22.567], [2.96, 2.908, 19.842], [5.226, 3.812, 18.662], [1.674, 6.783, 22.763], [1.999, 1.531, 24.574], [9.694, 1.538, 24.513], [9.808, 9.723, 16.255], [0.56, 5.033, 23.046], [3.128, 5.603, 19.663], [7.253, 8.537, 24.575], [1.998, 5.031, 24.576], [5.714, 1.69, 20.913], [9.687, 3.478, 19.114], [7.213, 9.564, 15.936], [10.127, 2.599, 17.27], [0.563, 8.532, 23.044], [4.395, 6.788, 22.569], [5.646, 5.166, 20.942], [6.194, 0.682, 18.083], [0.805, 1.388, 16.035], [4.727, 3.367, 20.507], [9.126, 8.827, 18.531], [2.281, 10.013, 20.414], [0.564, 1.532, 23.043], [7.254, 1.535, 24.574], [0.502, 8.615, 20.931], [4.877, 7.37, 18.484], [5.843, 10.429, 19.984], [3.363, 3.986, 17.807], [1.999, 8.534, 24.575], [9.968, 0.305, 13.954], [6.923, 6.786, 22.765], [1.676, 10.284, 22.758], [8.307, 5.399, 15.813], [0.727, 5.036, 20.906], [0.024, 6.652, 18.78], [9.692, 5.038, 24.52], [0.9, 3.202, 20.053], [9.694, 8.534, 24.515], [8.4, 6.784, 24.148], [4.394, 3.291, 22.569], [9.646, 6.787, 22.559], [7.252, 5.036, 24.577], [3.144, 3.282, 24.153], [8.4, 10.284, 24.145], [5.811, 1.535, 23.053], [9.649, 10.287, 22.559], [3.146, 10.282, 24.15], [9.604, 7.08, 16.046], [4.612, 6.921, 20.402], [3.777, 5.662, 16.696], [1.486, 6.768, 20.07], [3.146, 6.782, 24.153], [5.812, 8.536, 23.052], [9.778, 10.174, 20.019], [3.87, 0.008, 19.419], [1.433, 3.356, 17.989], [0.183, 8.138, 17.418], [4.968, 6.604, 14.734], [0.256, 0.697, 11.873], [1.54, 9.401, 15.121], [8.504, 8.535, 14.653], [1.166, 9.776, 18.822], [4.197, 8.094, 16.084], [0.75, 1.251, 20.813], [8.621, 2.406, 14.309], [3.638, 0.176, 16.58], [6.511, 9.852, 11.586], [2.13, 8.627, 13.002], [6.403, 3.007, 16.958], [2.213, 7.524, 17.855], [9.676, 4.055, 10.41], [7.096, 3.908, 15.032], [7.823, 10.366, 19.961], [8.332, 5.686, 19.905], [9.73, 3.94, 15.808], [7.168, 6.785, 14.751]]}, "structure_after_r2SCAN": {"cell_angstrom": [10.5, 10.5, 30.0], "elements": "O Si O O Si Si O O O O O Si O Si O Si O O Si O O O O Si Si O Si O Si O Si O O O Si Si O O Si O O O Si O Si O Si Si Si O O O Si Si O O O Si O O O O O O O Si O O O O O O O O O Hf Hf O O O O O O O O Hf O O O O O O O Hf O O O O O O Hf Hf O O O O Hf O Hf Hf O O O Hf Hf O O O O Hf O O O Hf O Hf O O O Hf Hf Hf O Hf O Hf O Hf Hf Hf Hf O O Hf Gd Gd O Gd O O O Gd Ra O Gd Gd O O O O Ra O O", "tags": "1000001100100110001011011011110010101011100100010011000011100010000010102122111222221221122212122111122111111221111212211121222222222211112211111111111111111111111", "positions_angstrom": [[8.429, 9.376, 9.856], [5.124, 1.172, 6.444], [5.323, 3.706, 8.782], [8.865, 1.651, 6.147], [7.66, 2.62, 6.666], [10.136, 1.412, 7.117], [8.283, 1.747, 16.434], [3.68, 0.566, 10.586], [8.237, 4.099, 6.414], [4.528, 6.225, 8.788], [4.163, 2.727, 16.441], [8.641, 9.618, 8.274], [7.549, 8.554, 5.423], [3.531, 1.151, 12.108], [3.137, 2.727, 12.132], [0.167, 6.698, 8.808], [8.772, 8.165, 7.572], [3.753, 8.69, 9.249], [2.833, 9.988, 9.672], [9.89, 0.076, 7.996], [1.26, 2.502, 10.371], [4.999, 1.047, 12.778], [0.75, 8.021, 8.012], [9.623, 7.196, 11.792], [0.383, 0.017, 15.246], [2.434, 0.303, 8.308], [7.257, 8.696, 10.753], [8.078, 7.785, 11.835], [2.27, 3.596, 11.095], [3.807, 7.235, 13.04], [5.025, 7.752, 8.833], [9.002, 6.321, 5.604], [6.192, 1.793, 10.505], [10.246, 2.674, 8.146], [3.752, 7.153, 17.107], [6.013, 2.256, 8.979], [9.459, 1.407, 10.37], [3.163, 4.462, 7.385], [10.186, 2.672, 9.763], [1.36, 4.725, 11.815], [7.607, 1.266, 12.74], [3.552, 1.296, 6.064], [1.809, 5.321, 7.083], [2.396, 0.333, 12.906], [9.44, 5.14, 6.632], [1.423, 5.681, 8.636], [2.34, 0.419, 6.698], [10.264, 4.367, 11.929], [8.935, 7.883, 5.964], [7.305, 10.165, 7.55], [1.624, 9.54, 10.66], [10.116, 3.031, 12.781], [4.047, 4.688, 8.777], [1.264, 8.144, 6.463], [5.156, 1.198, 8.082], [0.493, 4.634, 6.362], [6.251, 7.811, 9.885], [6.356, 0.904, 11.865], [10.449, 8.236, 12.7], [9.471, 5.82, 8.11], [0.996, 1.225, 6.292], [10.416, 8.448, 5.559], [9.537, 5.718, 12.492], [2.024, 6.709, 6.216], [6.22, 2.295, 5.954], [6.49, 9.203, 6.501], [7.465, 2.416, 8.27], [5.609, 8.139, 7.357], [10.228, 7.072, 10.303], [2.268, 9.375, 6.176], [3.253, 4.338, 10.106], [5.518, 10.246, 5.767], [4.463, 5.044, 24.354], [9.713, 0.948, 18.367], [6.948, 10.292, 22.586], [8.422, 3.293, 23.973], [8.06, 10.427, 17.445], [3.013, 8.141, 20.467], [5.795, 8.53, 20.71], [1.698, 3.29, 22.588], [4.465, 8.542, 24.351], [6.945, 3.294, 22.591], [9.67, 3.301, 22.386], [4.466, 1.543, 24.351], [7.513, 4.974, 17.357], [5.833, 5.044, 22.881], [4.423, 10.295, 22.394], [2.992, 2.994, 19.75], [5.22, 3.855, 18.517], [1.698, 6.79, 22.59], [2.023, 1.538, 24.401], [9.718, 1.545, 24.34], [9.802, 9.729, 16.204], [0.584, 5.04, 22.873], [3.13, 5.654, 19.531], [7.277, 8.544, 24.402], [2.022, 5.037, 24.403], [5.771, 1.703, 20.767], [9.711, 3.471, 19.012], [7.191, 9.566, 15.914], [10.129, 2.605, 17.187], [0.587, 8.539, 22.87], [4.419, 6.795, 22.395], [5.674, 5.181, 20.786], [6.197, 0.68, 17.992], [0.797, 1.4, 15.95], [4.788, 3.38, 20.35], [9.189, 8.807, 18.434], [2.299, 10.004, 20.258], [0.588, 1.539, 22.87], [7.278, 1.542, 24.401], [0.54, 8.62, 20.794], [4.859, 7.383, 18.285], [5.86, 10.438, 19.859], [3.36, 3.94, 17.684], [2.023, 8.541, 24.401], [9.981, 0.275, 13.906], [6.947, 6.792, 22.591], [1.7, 10.29, 22.585], [8.324, 5.406, 15.692], [0.741, 5.04, 20.771], [0.124, 6.661, 18.649], [9.716, 5.045, 24.347], [0.922, 3.206, 19.926], [9.718, 8.541, 24.342], [8.424, 6.791, 23.974], [4.418, 3.298, 22.396], [9.67, 6.794, 22.386], [7.276, 5.042, 24.404], [3.168, 3.289, 23.98], [8.424, 10.291, 23.971], [5.835, 1.542, 22.879], [9.673, 10.293, 22.386], [3.17, 10.289, 23.977], [9.61, 7.083, 15.932], [4.629, 6.934, 20.199], [3.77, 5.583, 16.561], [1.502, 6.773, 19.994], [3.17, 6.789, 23.98], [5.836, 8.543, 22.879], [9.804, 10.15, 19.882], [3.893, 0.044, 19.321], [1.438, 3.319, 17.896], [0.249, 8.136, 17.276], [4.995, 6.356, 14.507], [0.21, 0.481, 11.788], [1.53, 9.362, 15.119], [8.463, 8.568, 14.584], [1.2, 9.743, 18.673], [4.237, 7.958, 15.79], [0.806, 1.248, 20.665], [8.643, 2.367, 14.236], [3.718, 0.063, 16.526], [6.412, 9.806, 11.524], [2.19, 8.553, 13.026], [6.402, 3.011, 16.839], [2.26, 7.578, 17.58], [9.715, 4.097, 10.399], [7.089, 3.92, 14.885], [7.839, 10.314, 19.781], [8.397, 5.728, 19.782], [9.718, 3.938, 15.729], [7.168, 6.769, 14.641]]}, "run_times": ["melt and quench of 2 cells with the learned potential PET-MAD, 64 runs (163 atoms): 2,218 to 5,334 s each on 4 vCPUs (AMD EPYC, Intel Xeon).", "r²SCAN relaxation in VASP, 128 runs (163 atoms): 1,166 to 4,806 s each on 16 vCPUs (AMD EPYC, Intel Xeon).", "HSE06 single point in VASP, 4 runs (163 atoms): 1,309 to 2,585 s each on 16 vCPUs (AMD EPYC, Intel Xeon)."]}